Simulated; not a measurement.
{"material": "amorphous Pb₃₆Zr₃₄Al₃₀ oxide", "family": "optical oxide films and glasses", "design": {"base": "Zr", "second": "Al", "second_percent": 30, "third": "Pb", "third_percent": 36, "fourth": null, "fourth_percent": 0}, "nominal_atomic_percent": {"Al": 12.05, "O": 59.84, "Pb": 14.46, "Zr": 13.65}, "method": "One cell of this glass, which learned potentials quenched from the melt and DFT then relaxed. One cell's values scatter about the glass's. Springs kept the hot anions from pairing. So fast a quench leaves more disorder than a real glass has, and the composition may really crystallise or unmix. VASP then calculated the cells in r²SCAN+rVV10 at one k-point, without spin. A cell counts as relaxed if no force is over 0.15 eV/Å. A learned potential proposes how the ions follow a strain or a field, and directions in which it slides are pinned. That can leave one cell's modulus a fifth too high. The moduli are Voigt's averages, an upper bound. Neighbours are counted within 1.32 times the cation's usual distance to its three nearest anions, and their means are over the cations. The mean bond length averages each kind of bond's median. The formation energy is from the elements' crystals and molecules, whose runs had their own cutoff and k-meshes, with no correction. The electrons' responses are plain r²SCAN's. The spectrum is of independent electrons on a finer mesh, with the empty bands raised by HSE06's shift. Tauc's line is fitted where α is 30,000 to 200,000 per cm, and no gap is given where it ends well below the cells' lowest transitions. The index is at 633 nm, from ε∞ in a finite field, with that spectrum's dispersion.", "check_against_measurements": {"summary": "Against measurements on dense films and bulk glasses of oxides and oxynitrides, this method's mean error, and its root-mean-square error in a change, were: density 1% low and 5% (45 cases); Young's modulus 18% low and 21% (29 cases); index 1% high and 3% (34 cases); dielectric constant κ 3% low and 37% (76 cases); Tauc gap 13% low and 23% (31 cases, and 1 with no value). Over amorphous materials of all sorts, they were 1% high and 2% for 50 bond lengths, and 1% high and 13% for 53 coordination numbers. No formation energy or thermal conductivity was compared.", "properties": {"density": {"bar": "met", "least_change_taken_as_resolved": "12%"}, "Young's modulus": {"bar": "missed, with an error in a change of 21% (23% among films), against a bar of 11% and 64% for predicting no change", "least_change_taken_as_resolved": "26%"}, "refractive index": {"bar": "missed, with an error in a change of 4.1% among films, against a bar of 3.5% and 19% for predicting no change", "least_change_taken_as_resolved": "7%"}, "dielectric constant κ": {"bar": "missed, with an error in a change of 37% (45% among films), against a bar of 15% and 90% for predicting no change", "least_change_taken_as_resolved": "57%"}, "Tauc gap": {"bar": "missed, with an error in a change of 23%, against a bar of 9% and 39% for predicting no change", "least_change_taken_as_resolved": "26%"}, "mean bond length": {"bar": "missed, with an error in a change of 2.7% among films, against a bar of 2% and 22% for predicting no change", "least_change_taken_as_resolved": "4%"}, "mean coordination number": {"bar": "missed, with an error in a change of 13% (15% among films), against a bar of 10% and 69% for predicting no change", "least_change_taken_as_resolved": "17%"}}}, "known_limit": "In the comparison with measurements, five of nine films with much La or Zr had a calculated κ of 1.6 to 1.8 times the measured one, though two of LaLuO₃ had a third too little. So a rise in κ that comes from adding either may not be real.", "atoms_in_the_cell": {"Al": 12, "O": 61, "Pb": 15, "Zr": 14}, "density_g_per_cm3": 6.388, "youngs_modulus_gpa": 83.012, "mean_coordination": 5.073, "mean_bond_length_angstrom": 2.145, "formation_energy_ev_per_atom": -2.817, "bulk_modulus_gpa": 67.978, "shear_modulus_gpa": 32.014, "failures": [], "structure_from_the_learned_potential": {"cubic_cell_side_angstrom": 11.414, "positions_angstrom": {"Al": [[4.794, 4.489, 3.688], [4.92, 11.187, 4.996], [9.413, 8.589, 1.001], [6.618, 2.21, 4.366], [5.926, 5.302, 8.451], [7.835, 2.19, 7.683], [0.073, 4.359, 2.872], [6.868, 10.037, 0.882], [7.304, 9.417, 4.231], [1.771, 7.708, 6.426], [2.411, 9.625, 3.815], [5.804, 1.304, 2.037]], "O": [[10.662, 1.003, 4.573], [4.994, 7.975, 10.069], [4.747, 0.643, 6.536], [7.645, 7.67, 4.506], [6.032, 5.756, 3.705], [2.817, 1.773, 2.982], [0.685, 3.114, 9.924], [9.782, 10.226, 1.609], [3.311, 5.156, 4.489], [3.491, 2.024, 8.548], [7.197, 1.312, 9.099], [6.98, 2.13, 6.124], [1.649, 5.859, 9.124], [1.809, 1.274, 0.18], [6.746, 9.254, 2.577], [9.984, 4.065, 0.197], [3.229, 8.011, 7.378], [7.573, 3.065, 11.2], [5.7, 0.754, 3.752], [2.51, 7.96, 10.92], [8.308, 2.02, 3.7], [5.175, 3.25, 4.896], [0.951, 3.698, 1.486], [10.469, 8.196, 11.066], [8.941, 0.776, 7.209], [5.935, 9.786, 5.286], [2.08, 8.225, 4.788], [9.271, 7.437, 2.326], [0.416, 6.043, 3.105], [9.11, 3.271, 8.364], [5.14, 10.165, 0.455], [8.689, 10.488, 4.347], [3.222, 10.854, 4.75], [6.301, 3.643, 8.002], [7.604, 5.365, 1.353], [10.126, 1.144, 10.324], [7.684, 8.354, 0.526], [4.614, 1.659, 0.808], [6.169, 6.485, 7.162], [3.04, 9.115, 2.27], [9.768, 4.143, 3.08], [7.166, 5.611, 9.694], [0.397, 7.942, 7.535], [3.463, 4.087, 7.075], [10.153, 5.791, 9.357], [7.62, 10.528, 10.638], [3.185, 3.784, 10.901], [1.371, 6.028, 6.129], [9.307, 1.776, 1.236], [5.277, 7.043, 1.363], [0.645, 3.951, 7.36], [4.319, 5.421, 9.159], [0.702, 3.371, 4.212], [2.026, 1.867, 5.853], [3.994, 4.33, 2.113], [0.949, 10.529, 3.494], [9.925, 6.001, 6.11], [9.196, 9.469, 8.082], [0.046, 1.098, 2.124], [7.167, 0.37, 1.4], [6.358, 2.955, 2.57]], "Pb": [[2.565, 6.508, 2.839], [7.321, 7.977, 9.715], [5.418, 4.822, 0.253], [3.782, 0.51, 10.537], [7.285, 10.674, 8.062], [7.646, 5.629, 5.619], [0.81, 10.527, 1.195], [11.028, 9.435, 9.222], [10.122, 10.611, 6.125], [11.062, 1.909, 8.289], [0.205, 6.142, 11.145], [10.483, 7.508, 4.225], [4.898, 7.573, 5.608], [9.813, 3.006, 5.182], [2.66, 0.241, 7.208]], "Zr": [[8.757, 4.395, 10.015], [4.149, 8.491, 0.634], [9.528, 0.451, 2.883], [1.972, 4.126, 5.715], [11.23, 5.881, 7.593], [7.131, 7.071, 2.393], [3.336, 7.194, 9.232], [11.248, 2.297, 0.284], [2.866, 2.822, 1.284], [2.468, 3.896, 9.091], [8.156, 1.025, 10.914], [8.287, 3.522, 1.822], [4.915, 2.66, 6.915], [1.335, 1.138, 4.027]]}}, "structure_relaxed_by_dft": {"cubic_cell_side_angstrom": 11.39, "positions_angstrom": {"Al": [[4.787, 4.461, 3.673], [4.897, 11.157, 4.985], [9.393, 8.571, 0.999], [6.597, 2.197, 4.367], [5.915, 5.29, 8.429], [7.791, 2.204, 7.695], [0.078, 4.355, 2.869], [6.865, 10.018, 0.886], [7.296, 9.395, 4.231], [1.769, 7.706, 6.409], [2.388, 9.61, 3.796], [5.782, 1.298, 2.03]], "O": [[10.656, 1.007, 4.574], [4.973, 7.991, 10.039], [4.726, 0.617, 6.531], [7.625, 7.65, 4.5], [6.025, 5.727, 3.69], [2.837, 1.745, 2.963], [0.681, 3.112, 9.904], [9.748, 10.209, 1.603], [3.321, 5.159, 4.485], [3.486, 2.016, 8.532], [7.141, 1.303, 9.091], [6.941, 2.098, 6.128], [1.644, 5.848, 9.104], [1.795, 1.262, 0.174], [6.753, 9.245, 2.574], [9.961, 4.066, 0.217], [3.236, 8.004, 7.345], [7.553, 3.061, 11.182], [5.678, 0.746, 3.744], [2.49, 7.927, 10.902], [8.287, 2.016, 3.71], [5.152, 3.231, 4.892], [0.947, 3.7, 1.477], [10.452, 8.183, 11.043], [8.909, 0.786, 7.206], [5.92, 9.762, 5.274], [2.078, 8.213, 4.77], [9.261, 7.417, 2.321], [0.422, 6.039, 3.096], [9.082, 3.265, 8.375], [5.134, 10.156, 0.474], [8.683, 10.462, 4.355], [3.194, 10.841, 4.73], [6.304, 3.632, 7.984], [7.605, 5.353, 1.345], [10.106, 1.122, 10.299], [7.669, 8.33, 0.524], [4.613, 1.667, 0.786], [6.17, 6.459, 7.134], [3.01, 9.123, 2.244], [9.752, 4.136, 3.091], [7.134, 5.607, 9.688], [0.398, 7.937, 7.524], [3.468, 4.083, 7.064], [10.124, 5.798, 9.348], [7.608, 10.497, 10.614], [3.195, 3.758, 10.867], [1.373, 6.028, 6.123], [9.287, 1.771, 1.232], [5.267, 7.032, 1.365], [0.641, 3.95, 7.34], [4.311, 5.415, 9.138], [0.717, 3.363, 4.197], [2.052, 1.874, 5.839], [3.964, 4.316, 2.112], [0.923, 10.506, 3.478], [9.91, 5.998, 6.093], [9.168, 9.439, 8.065], [0.05, 1.111, 2.124], [7.155, 0.377, 1.399], [6.332, 2.948, 2.572]], "Pb": [[2.578, 6.494, 2.815], [7.324, 7.986, 9.673], [5.421, 4.787, 0.235], [3.79, 0.491, 10.495], [7.247, 10.663, 8.007], [7.635, 5.593, 5.59], [0.818, 10.495, 1.162], [11.006, 9.441, 9.213], [10.129, 10.588, 6.126], [11.028, 1.892, 8.268], [0.24, 6.138, 11.14], [10.472, 7.502, 4.232], [4.885, 7.534, 5.57], [9.804, 2.998, 5.203], [2.629, 0.23, 7.207]], "Zr": [[8.737, 4.408, 10.013], [4.142, 8.474, 0.623], [9.516, 0.452, 2.887], [1.975, 4.127, 5.701], [11.207, 5.876, 7.589], [7.12, 7.05, 2.389], [3.323, 7.19, 9.204], [11.217, 2.295, 0.283], [2.853, 2.81, 1.271], [2.465, 3.891, 9.063], [8.136, 1.019, 10.89], [8.275, 3.514, 1.831], [4.899, 2.635, 6.908], [1.349, 1.128, 4.017]]}}, "run_times": ["melt and quench on the learned potential PET-MAD-S 1.6 (with VASP's single points, to correct its pressure), 6 runs (97 to 102 atoms): 3,457 to 6,679 s each on 4 vCPUs (AMD EPYC, Intel Xeon).", "r²SCAN+rVV10 relaxation in VASP, 6 runs (97 to 102 atoms): 372 to 1,242 s each on 16 vCPUs (AMD EPYC, Intel Xeon).", "r²SCAN response to a field in VASP, 4 runs (97 to 102 atoms): 1,659 to 2,988 s each on 16 vCPUs (AMD EPYC, Intel Xeon).", "r²SCAN response to a field in VASP (again, by damped steps, as the Born charges had missed their sum rule), 4 runs (97 to 102 atoms): 2,510 to 5,938 s each on 16 vCPUs (AMD EPYC).", "r²SCAN+rVV10 force constants in VASP, 4 runs (97 to 102 atoms): 618 to 967 s each on 16 vCPUs (AMD EPYC, Intel Xeon).", "r²SCAN+rVV10 elastic constants in VASP, 6 runs (97 to 102 atoms): 798 to 1,396 s each on 16 vCPUs (AMD EPYC, Intel Xeon).", "HSE06 levels in VASP, 4 runs (97 to 102 atoms): 264 to 365 s each on 16 vCPUs (AMD EPYC, Intel Xeon).", "r²SCAN optical spectrum in VASP, 4 runs (97 to 102 atoms): 676 to 948 s each on 16 vCPUs (AMD EPYC, Intel Xeon)."]}